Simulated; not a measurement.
{"material": "amorphous SiO₂", "defect": "Ce in place of Si", "method": "These results are calculated by density functional theory, in the hybrid HSE06 unless a key names another functional. The film is modelled by 6 periodic cells, with no surface, which were chosen from 12 for a low energy, a wide gap and few dangling bonds. First the learned potential PET-MAD-S 1.6 quenched them from the melt at about 80 K/ps, with springs to keep hot anions from pairing. r²SCAN then aged each by keeping whichever of over 100 local disturbances lowered it, and r²SCAN+rVV10 relaxed it to zero stress. Plain r²SCAN then relaxed its atoms once more. Each site is a random Si atom of a cell. The film only relaxes about the defect, and isn't melted or annealed with it, so an impurity that was there during growth may be bonded otherwise. Our plane-wave PAW DFT code relaxed each charge at fixed volume and spin, first in r²SCAN (500 eV) from distorted starts and from the neighbouring charges' structures, and then in HSE06 (450 eV) from the best of those, at the k-point (¼, ¼, ¼), with Γ too for the band edges. Spin–orbit coupling and zero-point motion are left out. Charged cells have Kumagai and Oba's correction, and vertical levels that of Gake et al., both in our own code, with the film's dielectric constants from perturbation theory in r²SCAN, at Γ in one to three of its cells.", "known_error": "In our tests, mostly on vacancies, H and main-group guests in oxides and nitrides, a site's thermodynamic level in HSE06 moved by 0.05 eV in VASP at the same structures (root mean square), by 0.2 in a cell four times as large, and by 0.2 with 60% more starts, which moved a mean of six sites by 0.1. Most hardly moved, and a few by 1 eV or more. Those starts moved HSE06's vertical levels by 0.4 eV, and formation energies in both HSE06 and r²SCAN by 0.2, apart from two sites in Si₃N₄. Where we compared them, HSE06's gaps of such cells lay from about 1.5 eV under measured ones (SiO₂ and AlN) to about 1 over (Nb₂O₅), so whether a level near an edge is in a real film's gap isn't settled.", "check_against_measurements": "In HSE06, eleven vertical levels in amorphous oxides were 0.9 eV from measured absorption, photoemission and detrapping energies (root mean square), which misses our bar of 0.6, though an absorption also has the attraction that these leave out. The error in a change was 1.2 eV, against 2.1 for predicting none. HSE06's thermodynamic levels in two silicate glasses failed against redox potentials in melts: under 80% of pairs were in order, and changes were worse than predicting none. A melt compensates each charge and these cells don't, and the errors follow the defect's charge, by about 1 eV for each unit.", "warnings": ["Some of these results are doubtful; see the notes after them."], "definitions": "A level is the Fermi level at which two relaxed charges are equal in energy, whatever barrier lies between them. A vertical level keeps the atoms of its first charge, and has no attraction between electron and hole. Each method's edges are its own highest filled and lowest empty levels of the same cell with nothing added. They can be tail states, and they and the film's own traps can lie on the miscoordinated atoms that a fast quench leaves. U is the level at which a charge gains an electron less that at which it loses one. It is given only at sites where every carrier is on or beside the defect, and the spin on the Ce changes in both steps with no bond between anions made or broken, so its mean needn't be the difference of the mean levels. A carrier counts as spread if under about half of it lies in a sphere of 15 atoms' volume. So small a cell can't hold a shallow, hydrogen-like state. A state with no unpaired electron is spin-restricted. Each method has its own state of each charge, which is the lowest that it found, except that one with a spread carrier has to be 0.7 eV lower to count, and one with a carrier trapped elsewhere 0.5 eV. Charges that weren't tried can be lower, as the film itself can trap further carriers. A bond is any contact within 0.45 Å of the covalent radii's sum that no third atom bridges at over 80°. Formation energies have the Fermi level at the method's own valence edge, and exchange atoms with fcc Ce and Si. They leave out what the glass itself gained, where undoing the defect shows a gain. If the Ce held all the change, its formal valence would be the charge plus 4. An atom's spin or share is that in its Voronoi cell.", "charges_tried": ["+1", "0", "−1"], "site": "6 of 6", "place_angstrom": [2.58, 0.16, 5.86], "bonds_of_the_Si_that_was_there_in_r2scan": "O at 1.60, O at 1.62, O at 1.63, O at 1.63 Å", "the_host_cells_atoms_by_number_of_bonds_in_r2scan": {"O": {"2": 72}, "Si": {"4": 36}}, "structure_before_relaxing_made_from_the_r2scan_host": {"lattice_angstrom": [[11.895, -0.315, -0.535], [-0.315, 11.763, -0.245], [-0.535, -0.245, 11.568]], "positions_angstrom": {"O1": [7.01, 2.31, 7.44], "O2": [3.79, 7.68, 5.48], "O3": [6.27, 6.72, 5.61], "O4": [5.13, 6.77, 0.76], "O5": [3.93, 9.84, 2.13], "O6": [6.2, 2.15, 0.77], "O7": [4.77, 0.91, 2.58], "O8": [8.99, 0.63, 6.83], "O9": [10.83, 5.07, 5.82], "O10": [11.4, 1.51, 8.77], "O11": [4.18, 3.23, 3.4], "O12": [0.66, 2.2, 5.0], "O13": [10.05, 10.08, 6.47], "O14": [0.04, 6.63, 8.41], "O15": [2.13, 10.5, 0.28], "O16": [8.41, 5.44, 6.81], "O17": [2.08, 1.24, 6.97], "O18": [3.14, 10.77, 6.29], "O19": [2.69, 3.73, 0.5], "O20": [10.22, 3.77, 8.01], "O21": [8.09, 3.7, -0.16], "O22": [11.34, 9.87, 0.41], "O23": [8.19, 1.07, -0.55], "O24": [7.39, 6.51, 1.95], "O25": [7.14, 1.1, 5.07], "O26": [2.71, 5.65, 10.67], "O27": [1.07, 5.8, 0.58], "O28": [11.13, 7.71, 5.82], "O29": [10.66, 0.18, 4.89], "O30": [2.34, 1.82, 2.39], "O31": [4.39, 5.68, 4.0], "O32": [10.57, 6.44, 10.13], "O33": [2.72, 7.92, 7.86], "O34": [10.15, 0.17, 10.63], "O35": [3.76, 1.35, 0.21], "O36": [8.92, 3.07, 5.81], "O37": [5.31, 3.92, 5.64], "O38": [3.78, 5.61, 7.1], "O39": [8.96, 4.37, 2.26], "O40": [5.44, 11.28, 0.52], "O41": [9.53, -0.34, 1.28], "O42": [0.64, 4.11, 9.96], "O43": [2.88, 8.02, 0.55], "O44": [6.59, 4.36, 3.34], "O45": [10.07, 8.13, 8.19], "O46": [5.7, 10.63, 5.77], "O47": [10.46, 4.79, 0.2], "O48": [4.04, 7.93, 10.1], "O49": [5.84, 2.22, 9.77], "O50": [2.49, 10.02, 9.41], "O51": [0.55, 3.34, 7.46], "O52": [8.44, 6.0, 4.28], "O53": [2.68, 3.6, 5.96], "O54": [6.37, 9.0, 1.28], "O55": [4.45, 3.1, 7.88], "O56": [3.46, 1.0, 4.77], "O57": [0.42, 8.62, 10.13], "O58": [10.0, 2.28, 0.91], "O59": [5.52, 7.82, 3.32], "O60": [1.1, 1.72, 0.12], "O61": [11.25, 7.17, 1.14], "O62": [8.12, 10.59, 4.76], "O63": [6.15, 10.86, 3.13], "O64": [8.51, 7.96, 6.07], "O65": [1.36, 9.08, 2.39], "O66": [5.13, 0.51, 7.88], "O67": [4.7, 9.65, 8.07], "O68": [0.16, 11.23, 9.79], "O69": [-0.16, 0.5, 3.05], "O70": [0.94, 11.39, 4.85], "O71": [10.65, 9.41, 2.6], "O72": [1.41, 6.48, 6.14], "Si73": [6.69, 2.12, 11.11], "Si74": [11.22, 7.31, 8.96], "Si75": [-0.22, 8.99, 2.05], "Si76": [2.59, 9.38, 1.37], "Si77": [11.45, 6.03, 0.0], "Si78": [4.05, 4.07, 6.67], "Si79": [5.48, 10.26, 1.8], "Si80": [9.93, 8.48, 6.62], "Si81": [5.12, 0.99, 1.01], "Si82": [1.14, 10.05, 10.3], "Si83": [6.65, 11.24, 4.6], "Si84": [9.39, 3.79, 0.82], "Si85": [8.01, 1.81, 6.27], "Si86": [10.57, 10.74, 1.59], "Si87": [7.88, 6.53, 5.71], "Si88": [9.61, 0.86, 0.18], "Si89": [4.62, 10.83, 6.95], "Si90": [1.51, 4.69, 11.2], "Si91": [9.32, 11.23, 5.64], "Si92": [5.01, 7.03, 4.63], "Si93": [6.11, 7.49, 1.82], "Si94": [2.91, 6.91, 6.63], "Si95": [7.85, 5.31, 2.94], "Si96": [2.47, 2.16, 0.8], "Si97": [-0.25, 3.35, 8.85], "Si98": [0.13, 0.71, 4.62], "Si99": [1.46, 2.62, 6.36], "Si100": [9.59, 4.33, 6.61], "Si101": [5.17, 4.27, 4.07], "Si102": [5.61, 2.02, 8.21], "Si103": [-0.3, 0.79, 10.53], "Si104": [3.52, 8.88, 8.88], "Si105": [3.64, 1.73, 3.36], "Si106": [3.45, 6.96, 11.27], "Si107": [-0.07, 6.61, 6.78], "Ce108": [2.58, 0.16, 5.86]}}, "gap_in_hse06_ev": 7.48, "gap_in_r2scan_ev": 6.37, "levels": [{"charges": "+1/0", "above_valence_edge_in_hse06_ev": 1.49, "below_conduction_edge_in_hse06_ev": 6.0, "above_valence_edge_in_r2scan_ev": 0.73, "notes_on_hse06": ["Here a carrier lies mainly on the film's atoms beyond the defect's first neighbours at charge +1, in a trap that the film has anyway or that the defect made."]}, {"charges": "0/−1", "above_valence_edge_in_hse06_ev": 4.66, "below_conduction_edge_in_hse06_ev": 2.83, "above_valence_edge_in_r2scan_ev": 4.12}], "vertical_levels": [{"from_charge": "0", "to_charge": "+1", "above_valence_edge_in_hse06_ev": -0.39, "below_conduction_edge_in_hse06_ev": 7.87, "notes_on_hse06": ["Here it lies within the valence band."]}, {"from_charge": "0", "to_charge": "−1", "above_valence_edge_in_hse06_ev": 6.05, "below_conduction_edge_in_hse06_ev": 1.44}, {"from_charge": "−1", "to_charge": "0", "above_valence_edge_in_hse06_ev": 3.33, "below_conduction_edge_in_hse06_ev": 4.15}], "states_in_hse06": [{"charge": "+1", "unpaired_electrons": 1, "carriers": "some trapped elsewhere in the film", "lowest_of_the_charges_tried_at_fermi_levels": "below 1.49 eV", "formation_energy_in_r2scan_ev": -0.17, "correction_included_in_hse06_ev": 0.59, "bonds_of_the_added_Ce": "O at 2.01, O at 2.03, O at 2.06, O at 2.63, O at 2.74, O at 2.91 Å", "atoms_with_most_spin": [{"atom": "O17", "spin": 0.92, "from_the_added_atom_angstrom": 4.0, "bonds": "Si at 1.66 Å"}], "other_minima": [{"uncorrected_energy_over_this_in_hse06_ev": 0.12, "unpaired_electrons": 1}, {"uncorrected_energy_over_this_in_hse06_ev": 1.12, "unpaired_electrons": 1, "carriers": "on or beside the defect"}, {"uncorrected_energy_over_this_in_hse06_ev": 1.17, "unpaired_electrons": 1, "carriers": "on or beside the defect"}], "unpaired_electrons_tried_in_either_method": [1], "starts": {"HSE06": 4, "r²SCAN": 14}, "largest_force_ev_per_angstrom": 0.033, "relaxed_positions_of_atoms_that_moved_over_0.15_angstrom": {"O2": [3.62, 7.72, 5.36], "O3": [6.09, 6.73, 5.63], "O5": [3.93, 10.01, 2.05], "O6": [6.97, 2.01, 0.72], "O7": [5.17, 1.33, 2.43], "O10": [11.22, 1.53, 8.82], "O11": [3.84, 3.16, 3.55], "O12": [0.92, 1.76, 5.18], "O13": [9.81, 10.01, 6.71], "O15": [2.14, 10.54, 0.11], "O16": [8.26, 5.36, 6.82], "O17": [1.81, 1.11, 7.64], "O18": [3.17, 10.83, 6.43], "O19": [3.05, 3.78, 0.09], "O21": [8.52, 3.82, -0.26], "O23": [8.9, 1.26, -0.85], "O24": [7.23, 6.44, 1.98], "O26": [2.66, 5.82, 10.44], "O27": [1.26, 5.65, 0.54], "O28": [11.0, 7.76, 5.95], "O29": [10.73, -0.06, 5.01], "O30": [2.65, 1.73, 1.76], "O31": [4.21, 5.6, 4.05], "O32": [10.65, 6.31, 10.27], "O34": [10.92, 0.51, 11.2], "O35": [4.49, 1.56, -0.1], "O38": [3.65, 5.57, 6.98], "O39": [8.79, 4.34, 2.35], "O40": [5.71, 11.31, 0.57], "O41": [9.69, -0.3, 1.2], "O44": [6.35, 4.29, 3.29], "O45": [9.91, 7.95, 8.33], "O47": [10.72, 4.84, 0.67], "O48": [4.02, 8.09, 10.12], "O49": [6.23, 2.29, 9.77], "O50": [2.36, 10.02, 9.25], "O51": [0.39, 3.2, 7.39], "O52": [8.19, 5.93, 4.31], "O53": [2.74, 3.25, 6.24], "O55": [4.64, 3.29, 8.06], "O56": [3.33, 0.52, 4.05], "O58": [10.08, 2.34, 1.23], "O59": [5.3, 7.76, 3.27], "O60": [1.97, 1.62, -0.78], "O61": [11.67, 7.16, 1.22], "O63": [6.03, 10.82, 3.23], "O64": [8.36, 7.88, 6.16], "O65": [1.52, 9.3, 2.44], "O66": [5.2, 0.67, 7.97], "O67": [4.76, 9.8, 8.19], "O68": [-0.07, 11.09, 9.68], "O69": [-0.07, 0.39, 3.15], "O70": [0.84, 10.85, 4.83], "O72": [1.3, 6.6, 6.16], "Si73": [7.25, 2.18, 10.96], "Si76": [2.62, 9.49, 1.21], "Si77": [11.68, 5.97, 0.12], "Si80": [9.76, 8.41, 6.78], "Si81": [5.67, 1.13, 0.92], "Si82": [1.03, 10.02, 10.16], "Si84": [9.53, 3.85, 1.01], "Si87": [7.71, 6.47, 5.76], "Si88": [10.02, 1.02, 0.29], "Si89": [4.64, 10.98, 7.09], "Si90": [1.62, 4.69, 10.98], "Si92": [4.86, 6.96, 4.6], "Si95": [7.64, 5.23, 2.98], "Si96": [3.04, 2.18, 0.25], "Si98": [0.21, 0.37, 4.75], "Si99": [1.47, 2.34, 6.58], "Si101": [4.95, 4.17, 4.08], "Si102": [5.77, 2.15, 8.25], "Si103": [-0.03, 0.83, 10.43], "Si105": [3.69, 1.67, 2.99], "Ce108": [3.07, -1.4, 4.75]}}, {"charge": "0", "unpaired_electrons": 0, "lowest_of_the_charges_tried_at_fermi_levels": "above 1.49 eV and below 4.66 eV", "formation_energy_in_r2scan_ev": 0.57, "bonds_of_the_added_Ce": "O at 2.03, O at 2.03, O at 2.10, O at 2.10 Å", "unpaired_electrons_tried_in_either_method": [0], "starts": {"HSE06": 3, "r²SCAN": 11}, "largest_force_ev_per_angstrom": 0.017, "relaxed_positions_of_atoms_that_moved_over_0.15_angstrom": {"O2": [3.87, 7.63, 5.71], "O3": [6.35, 6.66, 5.81], "O4": [5.07, 6.75, 1.11], "O5": [3.81, 9.93, 2.29], "O6": [6.41, 2.07, 0.69], "O7": [4.93, 1.16, 2.57], "O10": [11.58, 1.47, 8.66], "O11": [4.02, 3.39, 3.3], "O12": [0.52, 2.17, 4.85], "O13": [10.14, 10.11, 6.29], "O16": [8.51, 5.44, 6.95], "O17": [1.79, 1.03, 6.83], "O18": [3.28, 10.5, 6.95], "O21": [8.07, 3.87, -0.19], "O22": [11.32, 9.98, 0.28], "O23": [8.28, 1.32, -0.95], "O24": [7.41, 6.58, 2.13], "O26": [2.79, 5.67, 10.83], "O27": [1.0, 5.81, 0.41], "O29": [10.33, 0.37, 4.76], "O32": [10.44, 6.51, 10.1], "O33": [3.01, 7.68, 8.14], "O34": [10.23, 0.25, 10.47], "O35": [3.9, 1.42, 0.16], "O37": [5.25, 3.77, 5.56], "O38": [3.77, 5.36, 7.11], "O41": [9.37, -0.31, 0.9], "O42": [0.84, 4.09, 9.82], "O43": [2.85, 8.03, 0.75], "O45": [10.15, 8.28, 8.15], "O46": [5.67, 10.66, 6.01], "O48": [4.17, 7.9, 10.44], "O49": [5.74, 2.56, 9.77], "O50": [2.6, 9.85, 9.53], "O51": [0.54, 3.32, 7.3], "O52": [8.42, 5.83, 4.39], "O53": [2.62, 3.41, 5.84], "O54": [6.28, 9.03, 1.49], "O55": [4.34, 2.78, 7.71], "O58": [9.94, 2.33, 0.76], "O59": [5.6, 7.9, 3.59], "O60": [1.22, 1.66, 0.01], "O62": [8.0, 10.53, 4.88], "O63": [5.95, 10.89, 3.35], "O65": [1.24, 9.24, 2.44], "O66": [5.37, 0.39, 8.32], "O67": [5.01, 9.5, 8.47], "O69": [-0.54, 0.66, 2.86], "O70": [0.35, 11.24, 4.53], "O71": [10.39, 9.5, 2.37], "O72": [1.5, 6.51, 6.31], "Si73": [6.73, 2.29, 10.98], "Si75": [-0.32, 9.11, 1.96], "Si78": [3.98, 3.84, 6.57], "Si79": [5.39, 10.3, 1.97], "Si83": [6.56, 11.24, 4.78], "Si86": [10.36, 10.82, 1.35], "Si88": [9.6, 0.97, -0.1], "Si89": [4.81, 10.71, 7.39], "Si92": [5.09, 7.02, 4.84], "Si93": [6.11, 7.54, 2.07], "Si94": [3.02, 6.77, 6.83], "Si97": [-0.11, 3.33, 8.77], "Si98": [-0.21, 0.79, 4.43], "Si99": [1.37, 2.46, 6.22], "Si103": [-0.18, 0.76, 10.42], "Si104": [3.72, 8.74, 9.13], "Si106": [3.46, 6.95, 11.54], "Ce108": [2.5, -0.55, 5.64]}}, {"charge": "−1", "unpaired_electrons": 1, "carriers": "on or beside the defect", "lowest_of_the_charges_tried_at_fermi_levels": "above 4.66 eV", "formation_energy_in_r2scan_ev": 4.69, "correction_included_in_hse06_ev": 0.18, "bonds_of_the_added_Ce": "O at 2.16, O at 2.18, O at 2.21, O at 2.25 Å", "atoms_with_most_spin": [{"atom": "Ce108", "spin": 1.0}], "other_minima": [{"uncorrected_energy_over_this_in_hse06_ev": 0.07, "unpaired_electrons": 1}], "unpaired_electrons_tried_in_either_method": [1], "starts": {"HSE06": 2, "r²SCAN": 11}, "largest_force_ev_per_angstrom": 0.042, "relaxed_positions_of_atoms_that_moved_over_0.15_angstrom": {"O2": [3.89, 7.62, 5.74], "O3": [6.36, 6.63, 5.83], "O4": [5.06, 6.75, 1.15], "O5": [3.79, 9.91, 2.34], "O6": [6.42, 2.03, 0.67], "O7": [4.94, 1.18, 2.56], "O10": [11.6, 1.47, 8.69], "O11": [4.04, 3.43, 3.22], "O12": [0.51, 2.11, 4.86], "O13": [10.11, 10.11, 6.31], "O16": [8.53, 5.43, 6.96], "O17": [1.81, 1.0, 6.87], "O18": [3.23, 10.4, 7.13], "O20": [10.36, 3.75, 8.08], "O21": [8.07, 3.85, -0.18], "O23": [8.3, 1.31, -0.98], "O24": [7.42, 6.6, 2.14], "O25": [7.12, 1.09, 5.23], "O26": [2.8, 5.66, 10.85], "O27": [1.0, 5.81, 0.39], "O29": [10.27, 0.37, 4.76], "O31": [4.47, 5.75, 4.11], "O32": [10.42, 6.51, 10.09], "O33": [3.05, 7.65, 8.19], "O34": [10.24, 0.22, 10.48], "O35": [3.89, 1.43, 0.16], "O37": [5.23, 3.76, 5.54], "O38": [3.78, 5.35, 7.1], "O40": [5.37, 11.25, 0.67], "O41": [9.35, -0.34, 0.88], "O42": [0.87, 4.08, 9.8], "O43": [2.86, 8.03, 0.75], "O45": [10.15, 8.28, 8.16], "O46": [5.57, 10.66, 6.01], "O48": [4.22, 7.87, 10.46], "O49": [5.74, 2.56, 9.77], "O50": [2.64, 9.8, 9.65], "O51": [0.52, 3.28, 7.28], "O52": [8.44, 5.83, 4.4], "O53": [2.58, 3.42, 5.84], "O54": [6.26, 9.04, 1.52], "O55": [4.34, 2.77, 7.71], "O56": [3.56, 1.13, 4.68], "O58": [9.93, 2.31, 0.75], "O59": [5.63, 7.9, 3.63], "O60": [1.21, 1.65, 0.05], "O62": [7.95, 10.51, 4.96], "O63": [5.94, 10.9, 3.37], "O65": [1.22, 9.18, 2.45], "O66": [5.39, 0.38, 8.33], "O67": [5.07, 9.49, 8.54], "O68": [0.29, 11.16, 9.75], "O69": [-0.6, 0.64, 2.89], "O70": [0.26, 11.14, 4.54], "O71": [10.33, 9.45, 2.34], "O72": [1.52, 6.52, 6.33], "Si73": [6.73, 2.27, 10.97], "Si75": [-0.35, 9.09, 1.97], "Si78": [3.96, 3.82, 6.55], "Si79": [5.36, 10.31, 2.0], "Si83": [6.51, 11.25, 4.83], "Si86": [10.34, 10.8, 1.37], "Si87": [7.98, 6.45, 5.82], "Si88": [9.6, 0.95, -0.1], "Si89": [4.75, 10.69, 7.44], "Si92": [5.11, 7.02, 4.87], "Si93": [6.11, 7.54, 2.1], "Si94": [3.04, 6.76, 6.85], "Si97": [-0.09, 3.3, 8.75], "Si98": [-0.22, 0.7, 4.48], "Si99": [1.39, 2.37, 6.23], "Si103": [-0.17, 0.75, 10.44], "Si104": [3.76, 8.74, 9.15], "Si106": [3.49, 6.94, 11.56], "Ce108": [2.59, -0.66, 5.55]}}], "notes_on_the_results": {"warnings": ["HSE06 often shares a hole between two O in silica, as at five of our six sites of Al there, where spin resonance finds it on one."]}}